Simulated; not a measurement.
{"formula": "ErPtGe2", "space_group": "Immm", "property": "optical response and colour of a metal", "method": {"name": "r²SCAN", "program": "our DFT code", "known_error": "In our tests on 21 metals, its reflectance near 633 nm missed the measured one by 4 percentage points in the median, but by 19 to 28 in copper, TiN and AuAl₂, and in an earlier test by 38 in VN."}, "notes": ["The spectrum is that of independent particles, without local fields or spin–orbit coupling. The free electrons' damping isn't calculated, but taken as 0.1 eV. The transitions between bands are smeared by 0.1 eV, and their lifetimes, which would smooth peaks and dips, are left out.", "A reflectance is a flat surface's at normal incidence, and the colour is that of its mirror reflection in daylight. They and ε are means over polarisations. The film is free-standing and has that mean ε, and the sunlight is AM1.5G. The sphere is far smaller than the wavelength, and a value for a range is a mean over photon energy.", "The 4f electrons of Er are held in the core, so every transition from or to them is missing.", "The lowest plasmon is taken as the first energy at which ε₁ rises through zero with an ε₂ under 2, or under 5 if that zero is sharp. The strongest peak of energy loss can lie far higher. Over 8 eV ε₁ often grazes zero, so the plasmon can be many eV wide, and another zero could have counted. Its energy hasn't been tested against measurement.", "The remaining notes are on the crystal's structure and ground state.", "Er is calculated as trivalent, with its 4f electrons held in the core, so their moment and levels are left out. Its PAW file is pslibrary's, regenerated with an added f projector that was set by agreement with VASP.", "The ground state's values with spin–orbit coupling are our DFT code's without it, plus the changes that VASP finds in r²SCAN, since our DFT code can't add it with our PAW files that hold 4f electrons in the core."], "structure": {"cell": {"a": 4.278, "b": 8.661, "c": 16.394}, "sites": [["Er", "4g", 0, 0.2363, 0], ["Er", "4i", 0, 0, 0.2001], ["Pt", "8l", 0, 0.2479, 0.3526], ["Ge", "4i", 0, 0, 0.4279], ["Ge", "4j", 0.5, 0, 0.0736], ["Ge", "8l", 0, 0.3497, 0.2024]], "relaxed_in": "r²SCAN", "starting_structure": "a measured one from the Crystallography Open Database"}, "values": {"unscreened_plasma_energy_of_free_electrons_eV": 3.48, "least_unscreened_plasma_energy_over_polarisations_eV": 2.44, "polarisation_of_plasmon_and_onset": "along a", "lowest_plasmon_eV": 17.36, "interband_onset_eV": null, "reflectance_percent": {"450 nm": 47, "550 nm": 47, "633 nm": 49, "650 nm": 49}, "permittivity_at_633_nm": {"ε1": 6.6, "ε2": 20}, "interband_ε2": {"0.5 eV": 32, "0.75 eV": 26, "1 eV": 22, "1.25 eV": 16, "1.5 eV": 18, "2 eV": 19, "3 eV": 15, "5 eV": 10}, "colour_CIELAB": {"L*": 75, "a*": 0, "b*": 0, "C*": 1}, "sunlight_absorbed_by_an_opaque_piece_percent": 49, "daylight_through_a_10_nm_film_percent": 24, "width_of_hyperbolic_range_eV": 0.0, "absorption_of_a_small_sphere_in_water_um2_per_um3": {"400 to 700 nm": 12, "700 to 1350 nm": 6.0}, "mean_interband_ε2_from_800_to_2500_nm": 21}, "ground_state": {"method": "r²SCAN", "program": "our DFT code", "energy_above_hull_meV_per_atom": 21, "magnetic_order_without_4f_moments": "none"}, "notes_on_the_results": {"notes": ["The free electrons' plasma energy is 3.48 eV (4.3 along a, 2.4 along b and 3.5 along c). The plasmon is given for light polarised along a, where the crystal conducts best. That polarisation's ε₁ first rises through zero at 1.24 eV, but with an ε₂ of 11 that is too damped to count as a plasmon. The lowest zero that is sharp, or has little loss, is the plasmon at 17.36 eV.", "Up to 8 eV, the mean ε₂ of the transitions between bands has a local peak of 21 at 1.8 eV. For light polarised along a, the ε₂ of the transitions between bands is already over 1 at 0.3 eV, the lowest energy that is looked at, so no onset is given. A clear window, in which it stays under 1 just above the plasmon, is looked for only where the plasmon lies under 5 eV.", "At 633 nm, by axis, ε is 9.7 + 14i along a, 7.7 + 23i along b and 2.5 + 22i along c. Depending on the polarisation, it reflects 42% along a, 52% along b and 54% along c, a contrast of 11 points by the unrounded values.", "Between 0.5 and 5 eV, a small sphere of it in water absorbs with its most prominent peak at 1.22 eV, where its cross-section for each volume is 7.0 μm² per μm³ and ε is −0.54 + 11i for the polarisation that absorbs most. By 5 eV that cross-section has risen further, to 49. The sphere's plasmon needs ε₁ near −3.5 and a small ε₂.", "From 0.49 eV to 1.23 eV, ε₁ is negative for one polarisation and positive for another, and that is the widest of several such stretches. But to count as hyperbolic it has to be larger in size than ε₂ in both, and no such range is 0.05 eV wide. Within that stretch it comes nearest at 0.72 eV, where ε is −20 + 22i along a, 21 + 22i along b and −12 + 42i along c."]}, "run_times": {"this_property": ["Our DFT code, r²SCAN single point with independent-particle optics (16 atoms, 225 k-points, 128 empty bands, k·p interpolation between the k-points): 47 min on 16 vCPUs (AMD EPYC)."]}}